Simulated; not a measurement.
{"formula": "Li4UO5", "space_group": "I4/m", "property": "point defect", "of": {"defect": "Cl on O's site", "site": ["O", "8h", 0.0868, 0.7112, 0]}, "method": {"name": "HSE06 supercell at one k-point, with the atoms held where r²SCAN left them after a search in PBEsol, and corrected for its size", "program": "VASP 6.6.1, with our DFT code for the band gap and the permittivities, and pydefect 0.10.1 for the correction"}, "notes": ["Charges from +1 to −1 were calculated, in a supercell of 80 atoms whose images lie 9.5 Å apart. There, at one mean-value k-point, away from Γ, VASP relaxed eleven defect structures with PBEsol, and then, with r²SCAN, the best at each charge that the defect held. A relaxation stops, often at its first step in the second functional, once it is predicted to gain under 4 meV more in the first or 8 meV in the second, and that gain is counted. One that runs out of steps may have up to 50 meV left. The size correction (after Kumagai and Oba) uses a static permittivity of 13 to 22 by axis. Of two sites it is on the one that is lowest at a charge of +1, by 1.12 eV in PBEsol. Its other charges were started only there, and on another site its levels may differ.", "Only the nearest neighbours are listed, so longer bonds may be left out.", "The remaining notes are on the crystal's structure and ground state.", "Where empty 5f levels set the gap, that in r²SCAN can be far narrower than a hybrid functional's, and we haven't tested it against measurement.", "With spin–orbit coupling a gap in r²SCAN is usually too narrow, so it needn't be nearer the real one than the gap without."], "caution": "Some of these results are doubtful; see the notes after them.", "structure": {"cell": {"a": 6.689, "c": 4.44}, "sites": [["Li", "8h", 0.1854, 0.4191, 0], ["U", "2a", 0, 0, 0], ["O", "2b", 0, 0, 0.5], ["O", "8h", 0.0868, 0.7112, 0]], "relaxed_in": "r²SCAN", "starting_structure": "a calculated one from the Materials Project"}, "values": {"host_band_gap_eV": 4.03, "stable_charges": [1, 0], "transition_levels": [{"charges": "+1/0", "above_valence_band_eV": 2.49, "below_conduction_band_eV": 1.55}]}, "ground_state": {"method": "r²SCAN", "program": "our DFT code", "energy_above_hull_meV_per_atom": 0, "magnetic_order": "none"}, "notes_on_the_results": {"notes": ["VASP then ran HSE06 on two of the defect's structures and on the perfect cell, with the atoms held. Those are the states that were stable in r²SCAN or might become so, and the hybrid hasn't tested any other charge. The valence-band top is the perfect cell's highest level, moved by r²SCAN's step from its k-point to the true top, and the gap of 4.0 eV is HSE06's by our DFT code. These values leave out spin–orbit coupling, which narrows the ground state's gap by 0.42 eV.", "As the Fermi level rises through the gap, the defect's charge goes from +1 to 0. (+1/0) lies 2.49 eV above the valence-band top and 1.55 eV below the conduction-band bottom. No negative state was found to be stable in the gap.", "Counting from the valence-band top, the study from r²SCAN's energies, in the same gap, has (+1/0) at 2.60 eV.", "At a charge of +1, it has 5 Li at 2.20 to 2.43 Å and 1 U at 2.55 Å, where O had 5 Li at 2.02 to 2.33 Å and 1 U at 2.02 Å, and lies 0.3 Å off the site. At a charge of 0, with one unpaired electron and 89% of the atoms' spin on one U, it has 5 Li at 2.18 to 2.43 Å and 1 U at 2.58 Å, where O had 5 Li at 2.02 to 2.33 Å and 1 U at 2.02 Å, and lies 0.4 Å off the site.", "Much of the conduction-band bottom lies on U, whose 5f levels r²SCAN misplaces, so the defect's levels are less sure than usual. At a charge of −1 the extra electrons spread widely from each of the search's usual starting structures that settled in PBEsol, whose conduction band lies too low. A DX centre isn't ruled out.", "HSE06 often makes so wide a gap too narrow, by a few tenths of an eV or, in the widest, by over 2 eV, so levels may lie further from one edge or both than is given, and one just inside the true gap may be missed.", "The remaining notes are on the crystal's structure and ground state.", "Learned potentials relaxed some other structures of this formula and put them higher, and DFT didn't calculate them, so one may still be lower."], "on_the_method": {"known_error": "Twenty donors' levels were 0.13 eV from measured ones on average, but the eight deeper than 0.1 eV were 0.3 off and the worst 1.2."}}, "run_times": {"this_property": ["Our DFT code, r²SCAN single point (10 atoms, 96 k-points): 4 s on 4 vCPUs (AMD EPYC).", "Our DFT code, HSE06 single point with band energies (10 atoms, 5×5×5 k-mesh, bands at 5 k-points): 42 s on 16 vCPUs (AMD EPYC).", "Our DFT code, r²SCAN single point with band energies (10 atoms, 7×7×7 k-mesh, bands at 4 k-points): 9 s on 4 vCPUs (AMD EPYC).", "Our DFT code, r²SCAN DFPT Γ-point phonons, permittivity and Born charges with their ground state (10 atoms, 160 k-points, 640-point k-mesh for the field's response in a reduced basis, 1,024-point k-mesh for the sum of the electric susceptibility): 1.9 min on 16 vCPUs (AMD EPYC).", "pydefect, finite-size charge corrections, 12 runs: 2 to 3 s each on 4 vCPUs, summing to 27 s.", "Its runs, timed or not, include those on the perfect crystal, and the semilocal search for the defect's structures."]}}